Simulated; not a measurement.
{"formula": "MgNi3(P2O7)2", "space_group": "P2_1/c", "property": "Bader charges", "method": {"name": "r²SCAN+U (U = 2.4 eV on Ni), with Bader's analysis of the density", "program": "our DFT code", "known_error": "In our tests on over 100 crystals, our DFT code's and VASP's mean charges of an element differed by 0.01 e in the median, and by about 0.3 e at most, in perchlorates, where our DFT code's match a calculation with all the electrons."}, "notes": ["Sites are numbered by element in the order of the structure's list, and are given only where an element's atoms differ by 0.05 e or more.", "A Bader charge is not an oxidation state: in a salt it's usually smaller, and in an alloy it also counts how the atoms share the space.", "Our own script averages the atoms' charges, and gives any maximum of the density on a bond between two like atoms of a non-metal or metalloid to those atoms.", "The remaining notes are on the crystal's structure and ground state.", "In our tests on oxides of divalent Mn or Ni, the gap in r²SCAN with a U was mostly too narrow, by up to 1.8 eV.", "r²SCAN+U can choose the wrong magnetic order, or give one to a crystal that really has none."], "structure": {"cell": {"a": 7.181, "b": 7.33, "c": 9.533, "beta": 113.33}, "sites": [["Mg", "2a", 0, 0, 0], ["Ni", "2b", 0.5, 0, 0], ["Ni", "4e", 0.3191, 0.1295, 0.4798], ["P", "4e", 0.086, 0.0914, 0.6981], ["P", "4e", 0.3655, 0.7029, 0.1855], ["O", "4e", 0.1213, 0.2366, 0.5979], ["O", "4e", 0.1281, 0.5489, 0.8238], ["O", "4e", 0.1597, 0.5989, 0.1565], ["O", "4e", 0.218, 0.1235, 0.8698], ["O", "4e", 0.3026, 0.618, 0.5992], ["O", "4e", 0.4767, 0.5815, 0.1148], ["O", "4e", 0.4717, 0.7123, 0.3587]], "relaxed_in": "r²SCAN+U (U = 2.4 eV on Ni)", "starting_structure": "a calculated one from the Materials Project"}, "values": {"mean_charges_e": {"Mg": 1.81, "Ni": 1.43, "P": 3.88, "O": -1.54}, "charges_of_unlike_sites_e": {"O1": -1.57, "O2": -1.53, "O3": -1.63, "O4": -1.53, "O5": -1.55, "O6": -1.5, "O7": -1.5}, "mean_basin_volumes_Å3": {"Mg": 5.7, "Ni": 8.9, "P": 2.8, "O": 13.3}}, "ground_state": {"method": "r²SCAN+U", "program": "our DFT code", "energy_above_hull_meV_per_atom": 40, "magnetic_order": "antiferromagnetic"}, "run_times": {"this_property": ["Our DFT code, r²SCAN+U single point with Bader charges (44 atoms, 90 k-points, spin-polarised): 3.0 min on 16 vCPUs (AMD EPYC)."]}}